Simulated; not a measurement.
{"formula": "CaMnF4", "space_group": "P4/nbm", "property": "electric field gradients and quadrupole couplings", "method": {"name": "r²SCAN+U (U = 1.7 eV on Mn)", "program": "dft", "known_error": "In our tests on 74 crystals, none a known magnet or with a U, 83 quadrupole couplings lay typically 10% from the measured ones, but small ones can be far off, and in four salts with nearly degenerate d orbitals Fe's Mössbauer splittings were mostly 1.6 to 3 times too large."}, "notes": ["The gradients are for atoms at rest. Vzz is the tensor's principal value of largest size. A coupling is the size of eQVzz/h, for the isotope's tabulated quadrupole moment Q (Stone, IAEA, INDC(NDS)-0833, 2021).", "The gradients are those of the magnetic state, whose order, uneven filling of the orbitals or slight distortion can give a site a gradient or an asymmetry that the structure's symmetry forbids. Where it makes a site's atoms differ, the largest is given. An NQR line leaves out the hyperfine field of that order, which would split it.", "The remaining notes are on the crystal's structure and ground state.", "In our tests on five chlorides and bromides, the gap in r²SCAN with a U was up to 1.5 eV too narrow. We have tested no fluoride, whose gap may be several eV too narrow.", "r²SCAN+U can choose the wrong magnetic order, or give one to a crystal that really has none."], "caution": "The crystal's structure or ground state is in some doubt; see the notes after the results.", "structure": {"origin_choice": 2, "cell": {"a": 5.39, "c": 5.301}, "sites": [["Ca", "2a", 0.25, 0.25, 0], ["Mn", "2d", 0.75, 0.25, 0.5], ["F", "8m", 0.0399, 0.9601, 0.251]], "relaxed_in": "r²SCAN+U (U = 1.7 eV on Mn)", "starting_structure": "a calculated one from the Alexandria database"}, "values": {"sites": {"Ca": {"Vzz_1e21_V_per_m2": 0.36, "asymmetry": 0.0, "isotope": "43Ca", "quadrupole_coupling_size_MHz": 0.356, "highest_NQR_line_MHz": 0.076}, "Mn": {"Vzz_1e21_V_per_m2": -2.02, "asymmetry": 0.0, "Vzz_axis": "along c", "isotope": "55Mn", "quadrupole_coupling_size_MHz": 16.1, "highest_NQR_line_MHz": 4.83}, "F": {"Vzz_1e21_V_per_m2": 2.76, "asymmetry": 0.04}}}, "ground_state": {"method": "r²SCAN+U", "program": "dft", "energy_above_hull_meV_per_atom": 13, "magnetic_order": "antiferromagnetic"}, "notes_on_the_results": {"notes": ["By Löwdin's projections, Mn's d orbitals hold 5.18 electrons, and dxy + dx²−y² − (dxz + dyz)/2 − dz² is −0.01, with z along the axis of Vzz. These counts move charge from anions to cations, so they compare only between sites with like neighbours, and to about 0.03 electron. A positive imbalance makes Vzz more positive, but uneven p orbitals, which aren't counted, often outweigh it.", "The remaining notes are on the crystal's structure and ground state.", "The crystal's relaxation moved far from the starting structure.", "The crystal's relaxation began in space group Pnc2 with 12 atoms in the primitive cell, and ended within 0.03 Å of the higher symmetry of space group P4/nbm."]}, "run_times": {"this_property": ["r²SCAN+U single point with electric field gradients (12 atoms, 250 k-points, spin-polarised): 29 s on 16 vCPUs (AMD EPYC).", "r²SCAN+U single point (12 atoms, 250 k-points, spin-polarised): 31 s on 16 vCPUs (AMD EPYC).", "Together these used 16 vCPU-minutes."]}}